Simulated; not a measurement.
{"formula": "Ni2Ge", "space_group": "P6_3/mmc", "property": "relaxed structure and formation energy", "method": {"name": "r²SCAN", "program": "dft", "known_error": "On alloys and other crystals with few anions or none in our tests, it missed measured formation enthalpies by 0.05 eV per atom and volumes by 1.5% on average."}, "notes": ["A learned potential took the relaxation's first steps, and DFT finished it. No distortion of lower symmetry was looked for, except any that an order of spins or orbitals brings, so the crystal may be unstable against one.", "The hull is built from a list of measured and predicted phases of these elements, in the same method. Most of those were relaxed by a learned potential and then loosely by DFT, which in a few left the potential's cell as it was.", "In our tests the cohesive energies of 22 transition metals missed by 0.4 eV per atom on average, and a compound carries its elements' errors in proportion.", "The states at the Fermi level are averaged over about 0.1 eV.", "A label such as Ni1 counts that element's sites, in the structure's order.", "The formation energy is relative to ferromagnetic fcc Ni and diamond Ge.", "A real form can lie above another if it is made at high pressure or temperature. DFT can also misrank two forms, as r²SCAN puts rutile above anatase, and hcp Co above bcc."], "structure": {"cell": {"a": 3.979, "c": 5.034}, "sites": [["Ni", "2a", 0, 0, 0], ["Ni", "2c", "1/3", "2/3", 0.25], ["Ge", "2d", "1/3", "2/3", 0.75]], "relaxed_in": "r²SCAN", "before_relaxation": {"source": "a calculated one from the Materials Project", "space_group": "P6_3/mmc", "cell": {"a": 3.98, "c": 5.024}, "sites": [["Ni", "2a", 0, 0, 0], ["Ni", "2c", "1/3", "2/3", 0.25], ["Ge", "2d", "1/3", "2/3", 0.75]]}}, "values": {"formation_energy_eV_per_atom": -0.228, "energy_above_hull_meV_per_atom": 33, "cohesive_energy_eV_per_atom": 4.62, "band_gap_eV": 0.0, "states_at_fermi_level_per_eV_per_atom": 0.6, "unenhanced_sommerfeld_coefficient_mJ_per_K2_per_mol_of_atoms": 1.42, "density_g_per_cm3": 9.14, "volume_Å3_per_atom": 11.5, "magnetic_order": "none", "dimensions_of_bonding": 3, "is_polar": false, "nearest_neighbours_Å": {"Ni–Ge": 2.3, "Ni–Ni": 2.52}, "neighbours": {"Ni1": "8 Ni (2 at 2.52 and 6 at 2.62 Å) and 6 Ge at 2.62 Å", "Ni2": "5 Ge (3 at 2.30 and 2 at 2.52 Å) and 6 Ni at 2.62 Å", "Ge": "11 Ni (3 at 2.30, 2 at 2.52 and 6 at 2.62 Å)"}, "shortest_distances_of_other_pairs_Å": {"Ge–Ge": 3.41}, "lowest_mixture_of_other_formulas": [{"formula": "Ni5Ge3", "space_group": "C2/c", "share_of_atoms": 0.667, "formation_energy_eV_per_atom": -0.27, "structure_is_from": "the Materials Project"}, {"formula": "Ni3Ge", "space_group": "Pm-3m", "share_of_atoms": 0.333, "formation_energy_eV_per_atom": -0.244, "structure_is_from": "the Materials Project"}], "energy_above_that_mixture_meV_per_atom": 33}, "measured": ["Measured on Ni2Ge (Pnma): formation enthalpy -26.3 kcal/mol (298 K).", "Measured on Ni2Ge (Pnma): formation enthalpy -110.1 kJ/mol.", "Measured on Ni2Ge (Pnma): formation enthalpy -110.1 kJ/mol, or -0.3804 eV/atom."], "notes_on_the_results": {"notes": ["Another structure of this formula, one from the Materials Project in space group Pnma, lies 30 meV per atom below the crystal. That structure has a formation energy of −0.258 eV per atom and 11.6 Å³ per atom, and is listed with 12 atoms in its primitive cell. On its own mesh of k-points, that structure's gap is zero in r²SCAN. The Materials Project or the COD lists a sample in that space group.", "The relaxed crystal is itself among the listed phases, one from the Materials Project, and the Materials Project or the COD lists a sample in its space group.", "No lower state came from starting with parallel or opposed spins."]}, "run_times": {"relaxation_and_ground_state": ["r²SCAN single point, 11 runs: from 3 s (6 atoms, 700 k-points, light settings) to 77 s (12 atoms, 324 k-points, spin-polarised, light settings) on 4 vCPUs, summing to 4.0 min.", "r²SCAN single point, 3 runs (12 atoms, spin-polarised, light settings): from 26 s to 1.7 min (both of those: 350 k-points) on 16 vCPUs, summing to 3.5 min.", "r²SCAN relaxation (6 atoms, 800 k-points, 5 steps): 51 s on 4 vCPUs (Intel Xeon).", "r²SCAN single point with band energies (6 atoms, 800 k-points, bands at 255 k-points): 33 s on 4 vCPUs (Intel Xeon).", "Together these used 77 vCPU-minutes."]}}